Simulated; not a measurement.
{"formula": "KClO3", "space_group": "P2_1/m", "property": "the formation energy and the cohesive energy", "method": {"name": "the RPA on formation and cohesion, starting from the crystal as relaxed in r²SCAN", "program": "VASP 6.6.1", "as_run": ["VASP calculated the energy by the RPA, with exact exchange, on r²SCAN's orbitals, for the structure that r²SCAN relaxed, and moved no atom."], "by_quantity": ["formation energy: RPA"], "in_general": "Exact exchange plus correlation in the random-phase approximation (RPA), on r²SCAN's orbitals, for the relaxed crystal, its elements and most free atoms, without vibrations. It takes metals and magnets. In our tests it missed 41 measured formation enthalpies by 0.05 eV per atom on average, and r²SCAN by 0.07. Twelve light insulators' cohesive energies were 0.1 to 0.4 eV per atom below the measurements in Goldzak et al. (2022). VASP gives the exchange and correlation energies. In a second check, our DFT code repeats them for the crystal and most elements, but no free atom. Our own scripts combine and extrapolate runs with several cutoffs, k-meshes, boxes and frozen cores.", "caveats": ["In our tests the RPA bound most nonmagnetic oxides and fluorides too weakly, usually by under 0.1 eV per atom, and at worst by about 0.2.", "The error is judged from the changes with the k-mesh and from tests against a second program. It leaves out the RPA's own error.", "The RPA's orbitals, r²SCAN's and not PBEsol's, were chosen here partly because they matched measured energies and volumes slightly better, in tests that may have included this crystal."]}, "notes": ["VASP calculated the energy by the RPA, with exact exchange, on r²SCAN's orbitals, for the structure that r²SCAN relaxed, and moved no atom.", "The error is judged from the changes with the k-mesh and from tests against a second program. It leaves out the RPA's own error. Between two forms of one formula the elements cancel, which usually leaves an error of 0.01 to 0.025 eV per atom. The calculations went as far as 24 k-points for KClO₃, with reduced cutoffs on the finest mesh."], "values": {"formation_energy_by_the_RPA_in_eV_per_atom": -0.74, "cohesive_energy_by_the_RPA_in_eV_per_atom": null}, "structure": {"cell": {"a": 4.657, "b": 5.57, "c": 6.904, "beta": 107.95}, "sites": [["K", "2e", 0.1481, 0.25, 0.2896], ["Cl", "2e", 0.4469, 0.25, 0.8259], ["O", "2e", 0.7829, 0.25, 0.8808], ["O", "4f", 0.3385, 0.0351, 0.6949]], "relaxed_in": "r²SCAN", "starting_structure": "a measured one from the Crystallography Open Database"}, "notes_on_the_results": {"notes": ["Formation energy by the RPA: −0.74 ± 0.03 eV per atom, from bcc K (space group Im-3m), Cl₂ molecules and O₂ molecules, whose energies were found beforehand. Solid K is as r²SCAN+rVV10 relaxed it.", "r²SCAN itself gives a formation energy of −0.807 eV per atom. In our tests the RPA bound most nonmagnetic oxides and fluorides too weakly, usually by under 0.1 eV per atom, and at worst by about 0.2.", "There is no cohesive energy by the RPA, since this set-up has no energy for a free atom of K. r²SCAN itself gives a cohesive energy of 2.94 eV per atom."], "on_the_method": {"uncertainty_of_the_calculation": {"formation energy": "0.03 eV per atom"}}}, "run_times": {"this_calculation": ["Choice of k-meshes: 4 s on 4 vCPUs (AMD EPYC).", "VASP, r²SCAN ground state, 4 runs (10 atoms): from 20 s (12 k-points) to 3.3 min (432 k-points) on 16 vCPUs, summing to 4.6 min.", "VASP, RPA@r²SCAN total energy with its ground state (10 atoms, 2×2×2 k-mesh, 540 eV cutoff, all bands, 360 eV response cutoff): 57 min on 32 vCPUs (AMD EPYC).", "VASP, RPA@r²SCAN total energy at reduced cutoffs with its ground state, 2 runs (10 atoms, 400 eV cutoff, bands to 220 eV, 150 eV response cutoff): 5.6 min (2×2×2 k-mesh) and 7.8 min (12 k-points) on 16 vCPUs.", "VASP, RPA@r²SCAN total energy at reduced cutoffs with its ground state (10 atoms, 24 k-points, 400 eV cutoff, bands to 220 eV, 150 eV response cutoff): 18 min on 32 vCPUs (AMD EPYC).", "Together these used 45 vCPU-hours."]}}